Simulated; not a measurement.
{"formula": "Sc4CNS2", "space_group": "P-3m1", "property": "electric field gradients and quadrupole couplings", "method": {"name": "r²SCAN", "program": "dft", "known_error": "In our tests on 74 crystals, 83 quadrupole couplings of various elements lay typically 10% from the measured ones, and within 25% four times in five, though small ones can be far off."}, "notes": ["The gradients are for atoms at rest. Vzz is the tensor's principal value of largest size. A coupling is the size of eQVzz/h, for the isotope's tabulated quadrupole moment Q (Stone, IAEA, INDC(NDS)-0833, 2021). A site's number counts its element's sites in the structure's order."], "caution": "Some of these results are doubtful; see the notes after them.", "values": {"sites": {"Sc1": {"Vzz_1e21_V_per_m2": 0.41, "asymmetry": 0.0, "Vzz_axis": "along c", "isotope": "45Sc", "quadrupole_coupling_size_MHz": 2.16, "highest_NQR_line_MHz": 0.462}, "Sc2": {"Vzz_1e21_V_per_m2": -0.02}, "C": {"Vzz_1e21_V_per_m2": 0.48, "asymmetry": 0.0}, "N": {"Vzz_1e21_V_per_m2": -0.18, "asymmetry": 0.0, "isotope": "14N", "quadrupole_coupling_size_MHz": 0.088, "highest_NQR_line_MHz": 0.066}, "S": {"Vzz_1e21_V_per_m2": 2.47, "asymmetry": 0.0, "isotope": "33S", "quadrupole_coupling_size_MHz": 4.14, "highest_NQR_line_MHz": 2.07}}}, "structure": {"cell": {"a": 3.407, "c": 11.815}, "sites": [["Sc", "2d", "1/3", "2/3", 0.1027], ["Sc", "2d", "1/3", "2/3", 0.3991], ["C", "1a", 0, 0, 0], ["N", "1b", 0, 0, 0.5], ["S", "2d", "1/3", "2/3", 0.7447]], "relaxed_in": "r²SCAN", "starting_structure": "a calculated one from the Open Quantum Materials Database"}, "ground_state": {"method": "r²SCAN", "program": "dft", "energy_above_hull_meV_per_atom": 43, "magnetic_order": "none"}, "notes_on_the_results": {"notes": ["At C, N and S, a coarser mesh of k-points may change the gradient by up to a quarter, or by 0.04 × 10²¹ V/m² where it is small.", "At Sc2 the asymmetry comes out as 0.00, with Vzz along c, and 45Sc's coupling and highest NQR line as 0.092 and 0.02 MHz. Only Vzz is given as a value, and it shows only that the gradient is near zero, since in a metal so small a one may be mostly the k-mesh's noise."]}, "run_times": {"this_property": ["r²SCAN single point with electric field gradients, 2 runs (8 atoms): 9 s (1,800 k-points) and 10 s (4,032 k-points) on 16 vCPUs (Intel Xeon)."]}}